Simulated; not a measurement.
{"formula": "Bi5FeTi3O15", "space_group": "P2_1", "property": "magnetic ground state among collinear orders", "method": {"name": "r²SCAN+U (U = 2.5 eV on Fe and 1.4 eV on Ti)", "program": "dft", "known_error": "On oxides and halides with a U in our tests, it told rightly whether a magnet has a net moment or is an antiferromagnet in 158 of 184, missed measured ordered moments by 0.3 μB on average, and gave an order to 10 of 11 that really have none. Its competing phases and elements may have used any of our builds. Put on one zero, their energies agreed within 0.13 meV per atom in nine of ten, but about one magnetic run in fifty ended in another state."}, "notes": ["The moments are spins alone, and a site's is that within a sphere whose radius is about 0.4 of its atom's shortest bond.", "A label such as O2 counts that element's sites, in the structure's order.", "The values with spin–orbit coupling rest on a further run, with no atom moved and the spins started along c. All the others leave it out.", "In our tests on oxides, the gap in r²SCAN with a U missed measured ones by 0.5 eV on average, and was about as often too wide as too narrow.", "With spin–orbit coupling a gap in r²SCAN+U is usually too narrow, so it needn't be nearer the real one than the gap without."], "caution": "Some of these results are doubtful; see the notes after them.", "structure": {"cell": {"a": 5.46, "b": 5.503, "c": 20.693, "beta": 97.54}, "sites": [["Bi", "2a", 0.0056, -0.0262, 0.0615], ["Bi", "2a", 0.1534, 0.0052, 0.2952], ["Bi", "2a", 0.2602, 0.0148, 0.4968], ["Bi", "2a", 0.3553, 0, 0.7057], ["Bi", "2a", 0.4443, 0.9699, 0.9378], ["Fe", "2a", 0.2932, 0.5581, 0.5971], ["Ti", "2a", 0.0996, 0.5522, 0.1965], ["Ti", "2a", 0.1956, 0.5587, 0.403], ["Ti", "2a", 0.4004, 0.5496, 0.8023], ["O", "2a", 0.0024, 0.0602, 0.8878], ["O", "2a", 0.0072, 0.8793, 0.3934], ["O", "2a", 0.0973, 0.8793, 0.6082], ["O", "2a", 0.121, 0.8069, 0.7745], ["O", "2a", 0.1493, 0.3059, 0.7752], ["O", "2a", 0.1666, 0.6034, 0.4989], ["O", "2a", 0.22, 0.598, 0.3105], ["O", "2a", 0.2365, 0.7541, 0], ["O", "2a", 0.263, 0.2539, 0.0002], ["O", "2a", 0.3212, 0.8483, 0.2046], ["O", "2a", 0.3831, 0.5653, 0.8871], ["O", "2a", 0.3858, 0.3506, 0.2044], ["O", "2a", 0.4106, 0.5991, 0.6919], ["O", "2a", 0.4242, 0.3034, 0.4218], ["O", "2a", 0.4896, 0.7985, 0.4244]], "relaxed_in": "r²SCAN+U (U = 2.5 eV on Fe and 1.4 eV on Ti)", "starting_structure": "a calculated one from the Materials Project"}, "values": {"magnetic_order": "antiferromagnetic", "kind_of_order_is_decided_in_this_method": true, "net_moment_μB_per_formula_unit": 0.0, "site_moments_μB": {"Fe": [3.93, -3.93], "O2": [0.11, -0.11], "O3": [0.06, -0.06], "O6": [0.08, -0.08], "O13": [0.1, -0.1], "O14": [0.06, -0.06], "O15": [0.12, -0.12]}, "with_spin_orbit": {"sizes_of_spin_moments_μB": {"Fe": 3.93}}, "without_it_on_the_same_k_points": {"sizes_of_spin_moments_μB": {"Fe": 3.93}}, "list_of_orders": [{"order": "the ground state's order (spins opposed in all of the Fe–Fe pairs at 5.46 Å, none at 5.50 Å, all at 5.53 Å and none at 16.76 Å)", "energy_meV_per_magnetic_atom": -8.1}, {"order": "spins opposed in all of the Fe–Fe pairs at 5.46 Å, none at 5.50 Å, all at 5.53 Å and all at 16.76 Å", "energy_meV_per_magnetic_atom": -8.0}, {"order": "spins opposed in all of the Fe–Fe pairs at 5.46 Å, none at 5.50 Å, none at 5.53 Å and none at 16.76 Å", "energy_meV_per_magnetic_atom": -8.0}, {"order": "spins opposed in all of the Fe–Fe pairs at 5.46 Å, none at 5.50 Å, none at 5.53 Å and all at 16.76 Å", "energy_meV_per_magnetic_atom": -8.0}, {"order": "parallel spins", "energy_meV_per_magnetic_atom": 0}]}, "ground_state": {"method": "r²SCAN+U", "program": "dft", "energy_above_hull_meV_per_atom": 10}, "notes_on_the_results": {"notes": ["By their coarse meshes of k-points, the list's energies can be several meV off.", "Spins are opposed in all of the Fe–Fe pairs at 5.46 Å and in none at 5.50 Å. The spins form alternating (102) layers, 4.5 Å apart.", "This is the lowest state found from 11 collinear starts. The list's distances and energies, per Fe, are from rougher runs with fewer k-points, on the structure relaxed from parallel spins. With the full k-points, and relaxed only where that promised a gain, this state lies 8.2 meV per Fe below parallel spins. Relaxing this order promised next to no gain, so its structure is the one to which the parallel start relaxed. The list leaves out further states, from −6.0 up.", "The ground state's band edges weren't searched for again with spin–orbit coupling, so its gap with that may be too wide."]}}